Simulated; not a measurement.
{"material": "amorphous Ba₃₉Al₃₅Si₂₆ oxide", "family": "silicate glasses and oxynitrides", "design": {"base": "Al", "second": "Si", "second_percent": 26, "third": "Ba", "third_percent": 39, "fourth": null, "fourth_percent": 0, "nitrogen": 0}, "nominal_atomic_percent": {"Al": 14.37, "Ba": 16.02, "O": 58.93, "Si": 10.68}, "method": "One cell of this glass, which learned potentials quenched from the melt and DFT then relaxed. One cell's values scatter about the glass's. Springs kept the hot anions from pairing. So fast a quench leaves more disorder than a real glass has, and the composition may really crystallise or unmix. VASP then calculated the cells in r²SCAN+rVV10 at one k-point, without spin. A cell counts as relaxed if no force is over 0.15 eV/Å. A learned potential proposes how the ions follow a strain or a field, and directions in which it slides are pinned. That can leave one cell's modulus a fifth too high. The moduli are Voigt's averages, an upper bound. Neighbours are counted within 1.32 times the cation's usual distance to its three nearest anions, and their means are over the cations. The mean bond length averages each kind of bond's median. The formation energy is from the elements' crystals and molecules, whose runs had their own cutoff and k-meshes, with no correction. The electrons' responses are plain r²SCAN's. The spectrum is of independent electrons on a finer mesh, with the empty bands raised by HSE06's shift. Tauc's line is fitted where α is 30,000 to 200,000 per cm, and no gap is given where it ends well below the cells' lowest transitions. The index is at 633 nm, from ε∞ in a finite field, with that spectrum's dispersion.", "check_against_measurements": {"summary": "Against measurements on dense films and bulk glasses of oxides and oxynitrides, this method's mean error, and its root-mean-square error in a change, were: density 1% low and 5% (45 cases); Young's modulus 18% low and 21% (29 cases); index 1% high and 3% (34 cases); dielectric constant κ 3% low and 37% (76 cases); Tauc gap 13% low and 23% (31 cases, and 1 with no value). Over amorphous materials of all sorts, they were 1% high and 2% for 50 bond lengths, and 1% high and 13% for 53 coordination numbers. No formation energy or thermal conductivity was compared.", "properties": {"density": {"bar": "met", "least_change_taken_as_resolved": "12%"}, "Young's modulus": {"bar": "missed, with an error in a change of 21% (23% among films), against a bar of 11% and 64% for predicting no change", "least_change_taken_as_resolved": "26%"}, "refractive index": {"bar": "missed, with an error in a change of 4.1% among films, against a bar of 3.5% and 19% for predicting no change", "least_change_taken_as_resolved": "7%"}, "dielectric constant κ": {"bar": "missed, with an error in a change of 37% (45% among films), against a bar of 15% and 90% for predicting no change", "least_change_taken_as_resolved": "57%"}, "Tauc gap": {"bar": "missed, with an error in a change of 23%, against a bar of 9% and 39% for predicting no change", "least_change_taken_as_resolved": "26%"}, "mean bond length": {"bar": "missed, with an error in a change of 2.7% among films, against a bar of 2% and 22% for predicting no change", "least_change_taken_as_resolved": "4%"}, "mean coordination number": {"bar": "missed, with an error in a change of 13% (15% among films), against a bar of 10% and 69% for predicting no change", "least_change_taken_as_resolved": "17%"}}}, "atoms_in_the_cell": {"Al": 14, "Ba": 15, "O": 56, "Si": 10}, "density_g_per_cm3": 3.965, "youngs_modulus_gpa": 58.87, "mean_coordination": 5.256, "mean_bond_length_angstrom": 2.283, "formation_energy_ev_per_atom": -3.239, "static_dielectric_constant": 9.545, "refractive_index": 1.669, "tauc_gap_ev": 5.711, "bulk_modulus_gpa": 42.9, "shear_modulus_gpa": 23.154, "electronic_dielectric_constant": 2.734, "hse06_gap_between_levels_at_gamma_ev": 5.323, "failures": [], "structure_from_the_learned_potential": {"cubic_cell_side_angstrom": 11.494, "positions_angstrom": {"Al": [[3.039, 1.221, 10.713], [1.796, 10.911, 8.701], [8.18, 8.528, 2.821], [7.978, 10.584, 5.024], [3.244, 8.559, 8.072], [10.054, 10.65, 2.873], [8.474, 0.593, 10.004], [5.682, 1.048, 5.5], [5.361, 3.517, 6.501], [5.454, 1.952, 1.028], [3.116, 10.832, 6.091], [1.171, 4.597, 7.84], [1.684, 10.54, 3.213], [2.702, 2.135, 7.805]], "Ba": [[1.664, 8.584, 11.17], [11.002, 6.428, 2.125], [9.545, 5.012, 7.156], [8.771, 8.1, 10.576], [0.46, 8.029, 5.994], [10.975, 2.072, 1.409], [7.695, 2.567, 3.47], [5.586, 5.689, 2.117], [4.99, 10.092, 3.202], [6.794, 4.199, 10.19], [5.491, 11.054, 9.012], [2.239, 4.423, 11.114], [6.857, 7.628, 6.435], [11.224, 0.883, 6.059], [2.199, 4.471, 4.741]], "O": [[7.466, 11.142, 11.024], [4.322, 2.417, 7.344], [8.136, 6.79, 2.583], [10.656, 10.076, 6.855], [9.859, 8.936, 2.602], [6.889, 3.653, 7.444], [8.924, 0.093, 1.791], [9.251, 10.736, 8.995], [6.579, 3.277, 1.051], [2.347, 0.399, 7.32], [4.455, 5.01, 6.343], [11.136, 6.771, 10.928], [1.666, 9.198, 8.374], [3.239, 7.174, 7.03], [6.621, 1.02, 7.019], [7.742, 1.855, 9.138], [2.413, 6.557, 1.368], [5.228, 6.149, 8.544], [7.291, 9.48, 1.562], [6.453, 8.425, 9.182], [4.279, 0.145, 5.174], [4.073, 9.779, 7.163], [9.006, 6.588, 5.162], [3.898, 8.09, 9.661], [0.271, 0.171, 8.951], [1.525, 6.845, 3.819], [6.266, 0.485, 1.671], [1.611, 2.604, 3.045], [5.662, 2.72, 4.996], [1.45, 3.064, 6.999], [9.512, 4.627, 3.368], [9.066, 2.303, 6.786], [7.976, 10.091, 6.734], [4.131, 7.487, 3.24], [10.956, 9.806, 10.83], [6.995, 5.098, 4.216], [2.888, 0.197, 2.612], [9.202, 8.14, 8.014], [1.879, 10.27, 4.964], [9.131, 5.297, 9.986], [5.787, 6.576, 11.067], [2.084, 1.743, 0.631], [11.105, 4.327, 0.252], [7.392, 9.07, 4.28], [4.132, 2.502, 2.085], [0.172, 11.235, 2.709], [2.77, 5.065, 8.507], [10.022, 0.877, 10.716], [2.872, 11.082, 10.077], [2.452, 2.324, 9.513], [6.826, 0.242, 4.464], [0.109, 4.693, 9.221], [9.509, 11.165, 4.447], [2.125, 9.024, 2.377], [0.499, 5.536, 6.561], [4.75, 1.52, 10.979]], "Si": [[10.684, 5.267, 10.472], [2.687, 1.757, 2.194], [2.596, 7.456, 2.744], [7.646, 2.171, 7.506], [9.311, 9.681, 7.577], [10.693, 11.08, 9.957], [5.378, 7.369, 9.734], [3.892, 5.825, 7.62], [8.437, 5.737, 3.898], [7.509, 11.059, 1.167]]}}, "structure_relaxed_by_dft": {"cubic_cell_side_angstrom": 11.482, "positions_angstrom": {"Al": [[3.025, 1.222, 10.706], [1.793, 10.902, 8.691], [8.161, 8.508, 2.814], [7.976, 10.57, 5.023], [3.243, 8.552, 8.055], [10.044, 10.642, 2.868], [8.466, 0.597, 9.99], [5.687, 1.042, 5.47], [5.369, 3.512, 6.493], [5.439, 1.954, 1.031], [3.115, 10.823, 6.082], [1.169, 4.578, 7.829], [1.686, 10.531, 3.209], [2.715, 2.133, 7.799]], "Ba": [[1.66, 8.571, 11.162], [10.991, 6.416, 2.132], [9.534, 5.038, 7.167], [8.764, 8.092, 10.58], [0.449, 8.013, 5.986], [10.956, 2.073, 1.408], [7.696, 2.559, 3.454], [5.561, 5.649, 2.132], [4.979, 10.066, 3.195], [6.773, 4.191, 10.16], [5.492, 11.07, 8.988], [2.231, 4.43, 11.116], [6.832, 7.61, 6.414], [11.231, 0.885, 6.068], [2.222, 4.469, 4.735]], "O": [[7.452, 11.146, 11.015], [4.343, 2.427, 7.377], [8.119, 6.77, 2.572], [10.634, 10.057, 6.849], [9.838, 8.928, 2.597], [6.906, 3.661, 7.419], [8.906, 0.094, 1.793], [9.236, 10.715, 8.99], [6.575, 3.273, 1.051], [2.358, 0.401, 7.316], [4.457, 5.001, 6.332], [11.128, 6.77, 10.923], [1.665, 9.195, 8.349], [3.241, 7.166, 7.015], [6.63, 1.026, 6.986], [7.743, 1.857, 9.113], [2.42, 6.539, 1.379], [5.232, 6.144, 8.529], [7.274, 9.469, 1.56], [6.448, 8.421, 9.187], [4.267, 0.163, 5.166], [4.08, 9.771, 7.149], [9.019, 6.599, 5.141], [3.885, 8.07, 9.646], [0.268, 0.18, 8.917], [1.518, 6.833, 3.822], [6.245, 0.489, 1.676], [1.593, 2.602, 3.057], [5.658, 2.714, 4.985], [1.47, 3.055, 6.98], [9.493, 4.606, 3.362], [9.082, 2.305, 6.763], [7.952, 10.076, 6.732], [4.136, 7.468, 3.262], [10.958, 9.81, 10.821], [6.989, 5.098, 4.242], [2.891, 0.203, 2.616], [9.174, 8.115, 8.01], [1.873, 10.267, 4.96], [9.115, 5.293, 9.977], [5.757, 6.549, 11.064], [2.069, 1.742, 0.636], [11.094, 4.328, 0.261], [7.386, 9.053, 4.279], [4.115, 2.527, 2.078], [0.176, 11.218, 2.7], [2.765, 5.06, 8.496], [10.016, 0.885, 10.695], [2.858, 11.068, 10.074], [2.442, 2.32, 9.504], [6.823, 0.226, 4.44], [0.112, 4.697, 9.213], [9.506, 11.16, 4.445], [2.139, 9.012, 2.383], [0.496, 5.515, 6.546], [4.734, 1.522, 10.974]], "Si": [[10.672, 5.265, 10.465], [2.676, 1.763, 2.198], [2.6, 7.442, 2.755], [7.658, 2.175, 7.482], [9.287, 9.66, 7.575], [10.686, 11.075, 9.933], [5.371, 7.357, 9.729], [3.892, 5.816, 7.608], [8.43, 5.73, 3.896], [7.489, 11.051, 1.169]]}}, "run_times": ["melt and quench on the learned potential PET-MAD-S 1.6 (with VASP's single points, to correct its pressure), 6 runs (95 to 100 atoms): 5,259 to 7,315 s each on 4 vCPUs (AMD EPYC).", "r²SCAN+rVV10 relaxation in VASP, 6 runs (95 to 100 atoms): 296 to 1,931 s each on 16 vCPUs (AMD EPYC).", "r²SCAN response to a field in VASP, 4 runs (95 to 100 atoms): 1,229 to 2,161 s each on 16 vCPUs (AMD EPYC).", "r²SCAN+rVV10 force constants in VASP, 4 runs (95 to 100 atoms): 548 to 1,442 s each on 16 vCPUs (AMD EPYC).", "r²SCAN+rVV10 elastic constants in VASP, 6 runs (95 to 100 atoms): 780 to 2,576 s each on 16 vCPUs (AMD EPYC, Intel Xeon).", "HSE06 levels in VASP, 4 runs (95 to 100 atoms): 224 to 350 s each on 16 vCPUs (AMD EPYC, Intel Xeon).", "r²SCAN optical spectrum in VASP, 4 runs (95 to 100 atoms): 326 to 1,213 s each on 16 vCPUs (AMD EPYC, Intel Xeon)."]}